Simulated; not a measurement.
{"formula": "SnTe2S6", "space_group": "C2/m", "property": "Seebeck coefficient against doping and temperature", "of": {"carriers": "electrons"}, "method": {"name": "Boltzmann equation at a constant relaxation time, on HSE06's bands with spin–orbit coupling, as our own script fitted them to its levels and r²SCAN's", "program": "The DFT code and BoltzTraP2 26.3.1", "known_error": "In our tests on 16 doped crystals with gaps under 1 eV in r²SCAN, it missed 66 measured coefficients by 20 μV/K in the median, and nine in ten by under 70."}, "notes": ["BoltzTraP2 interpolated the bands from 533 k-points that symmetry leaves distinct, and misses further points near the edges by about 1 meV.", "Each mass is that of one parabolic band with as many electrons and the same conductivity or Seebeck coefficient. Those are of the electrons alone, and count the undoped crystal's own among them.", "The values without an axis are for grains of all orientations side by side. In so low a symmetry the axes are the conductivity's principal ones, which are found anew at each doping and temperature.", "While one sign of carrier conducts, the coefficient depends on how the relaxation time changes with energy, and not on its length. The second set of values has scattering in proportion to the density of states, which in doped crystals missed measurements by more, nearly always falling short, and sometimes had the wrong sign.", "Doping only moves the Fermi level in the static crystal's bands, which is crude at 10²¹ per cm³. Phonon drag and polarons are left out, and whether the crystal can be so doped or so heated isn't calculated.", "The remaining notes are on the crystal's structure and ground state.", "Without spin–orbit coupling, a narrow gap in r²SCAN+rVV10 of a compound of Sb, Te, Hg or Tl can be too wide as well as too narrow."], "caution": "Some of these results are doubtful; see the notes after them.", "structure": {"cell": {"a": 16.111, "b": 3.753, "c": 7.366, "beta": 100.21}, "sites": [["Sn", "2a", 0, 0, 0], ["Te", "4i", 0.3361, 0, 0.6772], ["S", "4i", 0.1585, 0, 0.0524], ["S", "4i", 0.1547, 0, 0.5658], ["S", "4i", 0.4973, 0, 0.7528]], "relaxed_in": "r²SCAN+rVV10", "starting_structure": "a calculated one from the Alexandria database"}, "values": {"net_doping_per_cm3": [1e+18, 1e+19, 1e+20, 1e+21], "seebeck_coefficient_microvolt_per_K": {"300 K": [-376, -189, -71, -34], "600 K": [-487, -294, -142, -64], "900 K": [-556, -376, -204, -90]}, "seebeck_coefficient_with_scattering_by_density_of_states_microvolt_per_K": {"300 K": [-323, -140, -4, 7], "600 K": [-408, -214, -45, 9], "900 K": [-466, -273, -92, 2]}, "seebeck_coefficient_by_axis_microvolt_per_K": {"best conducting": {"300 K": [-378, -191, -79, -35], "600 K": [-498, -306, -158, -63], "900 K": [-575, -391, -218, -87]}, "second": {"300 K": [-374, -186, -60, -29], "600 K": [-471, -277, -117, -64], "900 K": [-526, -350, -176, -97]}, "third": {"300 K": [-379, -191, -72, -36], "600 K": [-486, -294, -139, -78], "900 K": [-541, -377, -206, -111]}}, "conductivity_over_relaxation_time_1e18_per_ohm_m_s": {"300 K": [0.099, 0.97, 7.9, 40], "600 K": [0.085, 0.83, 7.0, 38], "900 K": [0.07, 0.67, 5.9, 35]}, "conductivity_over_relaxation_time_by_axis_1e18_per_ohm_m_s": {"best conducting": {"300 K": [0.16, 1.6, 14, 91], "600 K": [0.14, 1.4, 13, 83], "900 K": [0.12, 1.2, 11, 74]}, "second": {"300 K": [0.12, 1.2, 9.0, 24], "600 K": [0.099, 0.96, 7.3, 26], "900 K": [0.073, 0.69, 5.6, 26]}, "third": {"300 K": [0.015, 0.15, 1.3, 5.8], "600 K": [0.013, 0.13, 1.1, 5.8], "900 K": [0.011, 0.1, 0.92, 5.7]}}, "undoped_seebeck_coefficient_microvolt_per_K": {"600 K": -480, "900 K": -285}, "undoped_seebeck_coefficient_with_scattering_by_density_of_states_microvolt_per_K": {"600 K": -910, "900 K": -592}, "undoped_seebeck_coefficient_by_axis_microvolt_per_K": {"best conducting": {"600 K": -642, "900 K": -402}, "second": {"600 K": -340, "900 K": -175}, "third": {"600 K": -121, "900 K": 24}}, "undoped_conductivity_over_relaxation_time_1e18_per_ohm_m_s": {"600 K": 0.00022, "900 K": 0.014}, "undoped_conductivity_over_relaxation_time_by_axis_1e18_per_ohm_m_s": {"best conducting": {"600 K": 0.00034, "900 K": 0.023}, "second": {"600 K": 0.00028, "900 K": 0.016}, "third": {"600 K": 4.4e-05, "900 K": 0.0029}}, "undoped_carriers_of_each_sign_per_cm3": {"600 K": 2000000000000000.0, "900 K": 1.5e+17}, "fermi_level_above_the_conduction_band_bottom_eV": {"300 K": [-0.05, 0.02, 0.16, 0.4], "600 K": [-0.16, -0.03, 0.13, 0.39], "900 K": [-0.31, -0.13, 0.08, 0.36]}, "conductivity_mass_in_electron_masses": {"300 K": [0.29, 0.29, 0.35, 0.7], "600 K": [0.33, 0.34, 0.4, 0.74], "900 K": [0.42, 0.42, 0.48, 0.8]}, "seebeck_mass_in_electron_masses": {"300 K": [0.4, 0.4, 0.53, 1.1], "600 K": [0.47, 0.49, 0.61, 1.1], "900 K": [0.61, 0.62, 0.72, 1.1]}, "highest_power_factor_over_relaxation_time_1e10_W_per_m_K2_s": {"300 K": 5.0, "600 K": 17, "900 K": 31}, "doping_at_that_power_factor_per_cm3": {"300 K": 3e+20, "600 K": 4e+20, "900 K": 5e+20}, "seebeck_coefficient_at_that_power_factor_microvolt_per_K": {"300 K": -55, "600 K": -88, "900 K": -120}, "with_a_coefficient_of_at_least_100_microvolt_per_K": {"highest_power_factor_over_relaxation_time_1e10_W_per_m_K2_s": {"300 K": 3.7, "600 K": 17}, "doping_at_that_power_factor_per_cm3": {"300 K": 3e+19, "600 K": 3e+20}, "seebeck_coefficient_at_that_power_factor_microvolt_per_K": {"300 K": -126, "600 K": -100}}, "gap_of_these_bands_eV": 1.13}, "ground_state": {"method": "r²SCAN+rVV10", "program": "dft", "energy_above_hull_meV_per_atom": 63, "magnetic_order": "none"}, "notes_on_the_results": {"notes": ["The bands are r²SCAN's, corrected by a fit to HSE06's own levels at 45 k-points. Near the edges the fit misses a point that is left out of it by about 4 meV, on average.", "The bands have a gap of 1.13 eV, against a gap of 0.84 eV in r²SCAN with spin–orbit coupling.", "Within 0.3 eV of their bottom, the conduction bands have minima at the zone-boundary point k = (1, 0, −0.5) (one valley) and at Γ (one valley, 0.17 eV higher). Here k is in the reciprocal axes of the conventional cell. Valleys with a barrier of under 15 meV between them count as one.", "The undoped crystal's own electrons and holes change the coefficient by 10 μV/K or more up to 10¹⁸ per cm³ at 900 K, and the second set's often at heavier doping and lower temperature too. Those values hang on the gap, and on giving electrons and holes the same relaxation time.", "The undoped values hang on the gap, and the coefficient above all on the assumption that electrons and holes have the same relaxation time. At 600 K they hold only for a perfect crystal, since a real one's defects can outnumber so few carriers. At 600 K the coefficient can be tens of μV/K off, since the sums count no state over 18 kT from the Fermi level. At 300 K the gap is too wide for the sums to give them.", "The highest power factor is sought among the dopings of 10¹⁷ to 10²¹ per cm³ that give the coefficient the carriers' own sign, and leave the Fermi level within 0.5 eV of the gap. At 300 and 600 K its coefficient is under 100 μV/K in size, so the carriers' own conduction of heat would leave a poor thermoelectric."]}, "run_times": {"this_property": ["r²SCAN single point, 2 runs (9 atoms): 7 s (48 k-points) and 14 s (200 k-points) on 4 vCPUs (AMD EPYC).", "r²SCAN single point with band energies (9 atoms, 120 k-points, bands at 197 k-points): 10 s on 16 vCPUs (AMD EPYC).", "r²SCAN single point with band energies, 3 runs (9 atoms, 120 k-points): from 12 s (bands at 15 k-points) to 18 s (bands at 56 k-points) on 4 vCPUs (AMD EPYC), summing to 44 s.", "r²SCAN+SOC single point with band energies, 7 runs (9 atoms, 96 k-points): from 13 s (bands at 23 k-points) to 50 s (bands at 135 k-points) on 16 vCPUs, summing to 2.9 min.", "Gaussian-process model of a hybrid's correction to the bands, 3 runs: 1 to 2 s each on 4 vCPUs (AMD EPYC), summing to 5 s.", "HSE06+SOC single point with band energies, 2 runs (9 atoms, 25 k-points, light settings): 32 s (bands at 16 k-points) and 45 s (bands at 20 k-points) on 16 vCPUs (AMD EPYC).", "BoltzTraP2, band interpolation and Boltzmann transport (9 atoms, 7 bands, 533 irreducible k-points): 5 s on 4 vCPUs (AMD EPYC).", "BoltzTraP2, band interpolation and search for valleys (9 atoms, 7 bands, 533 irreducible k-points): 4 s on 4 vCPUs (AMD EPYC).", "Together these used 74 vCPU-minutes."]}}